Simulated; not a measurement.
{"formula": "AgGaSe2", "space_group": "I-42d", "property": "the elastic constants, and the bulk, shear and Young's moduli, in a hybrid", "method": {"name": "small strains in a hybrid, starting from the crystal as relaxed in PBE0", "program": "dft", "run_in": "PBE0", "as_run": ["The DFT code strained the relaxed crystal in PBE0. Its stresses are corrected for a coarse k-mesh by runs of r²SCAN."], "in_general": "The crystal is strained slightly along each independent direction, in the hybrid that relaxed it and its own magnetic order. Each cell's atoms are relaxed on a coarse k-mesh, and r²SCAN's change of stress on a fine one corrects for that, except in a magnetic or correlated insulator, or where a strain nearly closes r²SCAN's gap. The moduli are Hill's means at 0 K. The DFT code relaxes the crystal and each strained cell's atoms, and gives the stresses. Our own scripts combine them and fit the constants."}, "notes": ["The DFT code strained the relaxed crystal in PBE0. Its stresses are corrected for a coarse k-mesh by runs of r²SCAN."], "structure": {"cell": {"a": 6.026, "c": 11.046}, "sites": [["Ag", "4a", 0, 0, 0], ["Ga", "4b", 0, 0, 0.5], ["Se", "8d", 0.2839, 0.25, 0.125]], "relaxed_in": "PBE0", "starting_structure": "a measured one from the Crystallography Open Database"}, "values": {"bulk_modulus_in_GPa": 56, "shear_modulus_in_GPa": 19, "Young's_modulus_in_GPa": 52}, "notes_on_the_results": {"notes": ["Elastic constants in GPa (atoms relaxed under strains of about 1%, x along a and y in the plane of a and b): C₁₁ = 75.3, C₁₂ = 46.6, C₁₃ = 47.4, C₃₃ = 67.1, C₄₄ = 25.1, C₆₆ = 28.2.", "A polycrystal, by Hill's mean: bulk modulus 55.5 GPa, shear modulus 19.5 GPa, Young's modulus 52.3 GPa, Poisson's ratio 0.34.", "Held at the hybrid's lattice and not its own, and with its atoms relaxed, r²SCAN gives a bulk modulus of 55.4 GPa and a shear modulus of 17.8 GPa."]}, "run_times": {"this_calculation": ["r²SCAN relaxation in a fixed cell for the elastic constants (8 atoms, 245 k-points, 2 steps): 31 s on 4 vCPUs (AMD EPYC).", "r²SCAN relaxation in a fixed cell for the elastic constants, 4 runs (8 atoms, 245 k-points): from 27 s (4 steps) to 90 s (7 steps) on 16 vCPUs, summing to 3.5 min.", "PBE0 relaxation in a fixed cell for the elastic constants, 4 runs (8 atoms, 75 k-points): from 2.8 min (4 steps) to 11 min (6 steps) on 16 vCPUs (AMD EPYC), summing to 26 min.", "r²SCAN single point for the elastic constants, 8 runs (8 atoms): from 9 s (75 k-points) to 25 s (245 k-points) on 4 vCPUs (AMD EPYC), summing to 2.0 min.", "Together these used 8.0 vCPU-hours."]}}